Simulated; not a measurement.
{"formula": "Ca4Au3In", "space_group": "Pmmm", "property": "optical response and colour of a metal", "method": {"name": "r²SCAN", "program": "dft", "known_error": "In our tests on 21 metals, its reflectance near 633 nm missed the measured one by 4 percentage points in the median, but by 19 to 28 in copper, TiN and AuAl₂, and in an earlier test by 38 in VN."}, "notes": ["The spectrum is that of independent particles, without local fields or spin–orbit coupling. The free electrons' damping isn't calculated, but taken as 0.1 eV. The transitions between bands are smeared by 0.1 eV, and their lifetimes, which would smooth peaks and dips, are left out.", "A reflectance is a flat surface's at normal incidence, and the colour is that of its mirror reflection in daylight. They and ε are means over polarisations. The film is free-standing and has that mean ε, and the sunlight is AM1.5G. The sphere is far smaller than the wavelength, and a value for a range is a mean over photon energy. The dip is the lowest clear local minimum from 390 to 750 nm, and its place is only rough.", "r²SCAN puts the filled d bands of Au too high, so any transitions from them begin too low, in a true metal by some tenths of an eV.", "The lowest plasmon is taken as the first energy at which ε₁ rises through zero with an ε₂ under 2, or under 5 if that zero is sharp. The strongest peak of energy loss can lie far higher."], "structure": {"cell": {"a": 3.645, "b": 5.221, "c": 10.341}, "sites": [["Ca", "1a", 0, 0, 0], ["Ca", "1c", 0, 0, 0.5], ["Ca", "2r", 0, 0.5, 0.2381], ["Au", "1f", 0.5, 0.5, 0], ["Au", "2s", 0.5, 0, 0.2543], ["In", "1h", 0.5, 0.5, 0.5]], "relaxed_in": "r²SCAN", "starting_structure": "a calculated one from the Alexandria database"}, "values": {"unscreened_plasma_energy_of_free_electrons_eV": 4.86, "least_unscreened_plasma_energy_over_polarisations_eV": 4.26, "polarisation_of_plasmon_and_onset": "along a", "lowest_plasmon_eV": 2.32, "interband_onset_eV": null, "width_of_clear_window_above_plasmon_eV": 0.0, "reflectance_percent": {"450 nm": 38, "550 nm": 58, "633 nm": 75, "650 nm": 77}, "permittivity_at_633_nm": {"ε1": -8.6, "ε2": 4.4}, "dip_in_reflectance": {"wavelength_nm": 430, "reflectance_percent": 35}, "interband_ε2": {"0.5 eV": 119, "0.75 eV": 53, "1 eV": 20, "1.25 eV": 11, "1.5 eV": 7.2, "2 eV": 4.0, "3 eV": 6.3, "5 eV": 4.5}, "plasmonic_quality_−ε1/ε2_at_633_nm": 1.9, "colour_CIELAB": {"L*": 81, "a*": 7, "b*": 22, "C*": 23}, "sunlight_absorbed_by_an_opaque_piece_percent": 28, "daylight_through_a_10_nm_film_percent": 62, "width_of_hyperbolic_range_eV": 0.0, "absorption_of_a_small_sphere_in_water_um2_per_um3": {"400 to 700 nm": 41, "700 to 1350 nm": 3.7}, "mean_interband_ε2_from_800_to_2500_nm": 36}, "ground_state": {"method": "r²SCAN", "program": "dft", "energy_above_hull_meV_per_atom": 48, "magnetic_order": "none"}, "notes_on_the_results": {"notes": ["The free electrons' plasma energy is 4.86 eV (5.7 along a, 4.3 along b and 4.6 along c). The plasmon is given for light polarised along a, where the crystal conducts best. With the transitions between bands, the lowest plasmon lies at 2.32 eV, where that polarisation's ε₁ rises through zero and ε₂, with the free electrons' part, is 3.4. With such a loss a zero counts only if its width is under a fifth of its energy, and this one's width is 0.39 eV. By axis, the lowest plasmons are: 2.32 eV along a, none under 8 eV (a zero at 0.40 eV is too damped) along b and none under 8 eV (a zero at 2.87 eV is too damped) along c.", "Up to 8 eV, the mean ε₂ of the transitions between bands has a local peak of 6.3 at 3.0 eV. For light polarised along a, the ε₂ of the transitions between bands is already over 1 at 0.3 eV, the lowest energy that is looked at, so no onset is given. It is over 1 at the plasmon, so no clear window, in which it would stay under 1, opens there.", "At 633 nm, by axis, ε is −5.9 + 3.6i along a, −11 + 4.6i along b and −9.3 + 5.0i along c. Depending on the polarisation, it reflects 69% along a, 80% along b and 76% along c, a contrast of 11 points.", "Between 0.5 and 5 eV, a small sphere of it in water absorbs with its most prominent peak at 2.46 eV, where its cross-section for each volume is 58 μm² per μm³ and ε is −3.9 + 3.4i for the polarisation that absorbs most. By 5 eV that cross-section has risen further, to 71. The sphere's plasmon needs ε₁ near −3.5 and a small ε₂.", "From 2.88 eV to 3.47 eV, ε₁ is negative for one polarisation and positive for another, and that is the widest of several such stretches. But to count as hyperbolic it has to be larger in size than ε₂ in both, and no such range is 0.05 eV wide. Within that stretch it comes nearest at 3.20 eV, where ε is −2.5 + 7.4i along a, −0.68 + 5.5i along b and 0.88 + 5.6i along c."]}, "run_times": {"this_property": ["r²SCAN single point with independent-particle optics (8 atoms, 288 k-points, 144-point k-mesh for the optics, 133 bands, k·p interpolation between the k-points): 75 s on 4 vCPUs (AMD EPYC)."]}}